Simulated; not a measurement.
{"formula": "LiTlPbCl6", "space_group": "P-31c", "property": "effective masses", "method": {"name": "r²SCAN+rVV10 without spin–orbit coupling or phonons, as the bare bands' conductivity masses, averaged over each edge's carriers at 300 K", "program": "The DFT code and BoltzTraP2 26.3.1", "known_error": "In our tests against HSE06 with spin–orbit coupling, r²SCAN's mean masses were 8% off for the electrons of 12 semiconductors and 13% off for the holes of nine, which were mostly too light."}, "notes": ["A carrier's mass is the harmonic mean over directions.", "The distance to the next band is the least at one k-point, among the states within 0.1 eV of the edge.", "Spin–orbit coupling on its heavy atoms can change the masses markedly.", "Coordinates of k are in the reciprocal axes of the conventional cell.", "The remaining notes are on the crystal's structure and ground state.", "The gap of a halide in r²SCAN+rVV10 is typically 25 to 35% too narrow, by our tests."], "structure": {"cell": {"a": 6.596, "c": 12.407}, "sites": [["Li", "2c", "1/3", "2/3", 0.25], ["Tl", "2d", "2/3", "1/3", 0.25], ["Pb", "2b", 0, 0, 0], ["Cl", "12i", 0.0066, 0.3644, 0.1317]], "relaxed_in": "r²SCAN+rVV10", "starting_structure": "a calculated one from the Alexandria database"}, "values": {"electron_mass_mₑ": 1.9, "electron_masses_by_direction_mₑ": {"in the ab plane": 1.9, "along c": 2.0}, "electron_density_of_states_mass_mₑ": 4.3, "effective_density_of_conduction_states_at_300_K_per_cm3": 2.3e+20, "conduction_bottom_at": "M", "distance_to_the_next_conduction_band_eV": 0.0, "hole_mass_mₑ": 1.2, "hole_masses_by_direction_mₑ": {"in the ab plane": 1.6, "along c": 0.79}, "hole_density_of_states_mass_mₑ": 2.0, "effective_density_of_valence_states_at_300_K_per_cm3": 7.3e+19, "valence_top_at": "near k = (0.33, 0.33, 0.33)", "distance_to_the_next_valence_band_eV": 0.34}, "ground_state": {"method": "r²SCAN+rVV10", "program": "dft", "energy_above_hull_meV_per_atom": 20, "magnetic_order": "none"}, "run_times": {"this_property": ["r²SCAN+rVV10 single point with band energies, 5 runs (18 atoms, 32 k-points): from 8 s (bands at 24 k-points) to 44 s (bands at 320 k-points) on 16 vCPUs (Intel Xeon), summing to 2.3 min.", "BoltzTraP2, band interpolation and Boltzmann transport (18 atoms, 4 bands, 401 irreducible k-points): 3 s on 4 vCPUs (AMD EPYC).", "Together these used 36 vCPU-minutes."]}}